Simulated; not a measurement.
{"formula": "Cs2Y2NpS6", "space_group": "C2/m", "property": "orbital make-up of the electronic states", "method": {"name": "r²SCAN+rVV10, with Löwdin's projections of the states", "program": "our DFT code", "known_error": "In our tests on 61 crystals, our DFT code and VASP agreed within 0.05 eV on a centre and 1 point on a share nine times in ten, but another choice of orbitals often changes a share by 10 to 60% of itself, and typically moves a centre by 0.1 eV, or by 0.3 for an early metal's d and 0.7 for a metal's p."}, "notes": ["Our DFT code projects the states on free atoms' orbitals, made orthogonal by Löwdin's method, and our own script averages over energy, so counts and shares are approximate.", "A shell's centre is the mean energy of the middle 80% of its filled states, over all its element's atoms, and its marks are the means around their 10% and 90% points. Its count includes its share of the bonds, so a formally empty shell has one too.", "Energies are from the valence-band top, and states are counted down to −12 eV, or −17 for Cs 5p, Y 4d, Np 6d and S 3p. A shell may have gaps between its marks, so its centre is a mean and needn't be a level. Weight in a distant band can pull a mark far out, and the centre too.", "In reality the 5f states of Np are much changed by spin–orbit coupling and by correlation, which are left out, so their figures are only a rough guide.", "The shares of the highest filled and the lowest empty state are means over any states that are degenerate with them. Those within 0.3 eV can differ, since a flatter band nearby can outweigh that state.", "The rest of the states lies in shells that aren't named, such as most elements' outer s, or in no orbital, as between the atoms. Most metals' empty p shells aren't projected on, so their neighbours' counts and shares take in part of that weight.", "The empty d shell of Cs isn't projected on, so the other atoms' shares take in part of that weight.", "The d shells of Y and Np are wide enough to take in part of the neighbours' states, so their weight in the filled states can be too high.", "These states are calculated without spin–orbit coupling, which would split Cs 5p.", "The remaining notes are on the crystal's structure and ground state.", "A partly filled 5f shell has several states in r²SCAN, and a calculation can end in one that is up to 0.1 eV per atom above the lowest, with another gap and another ranking of the magnetic orders.", "The ground state's moments on neptunium are the spins alone, without the orbital moments that spin–orbit coupling brings. The real moments on neptunium, and their order, may be quite different, or they may vanish.", "r²SCAN puts the filled 5f levels of neptunium too high and the empty ones too low, so the real gap may be much wider than r²SCAN's.", "With spin–orbit coupling a gap in r²SCAN+rVV10 is usually too narrow, so it needn't be nearer the real one than the gap without.", "r²SCAN+rVV10 can choose the wrong magnetic order, or give one to a crystal that really has none."], "caution": "The crystal's structure or ground state is in some doubt; see the notes after the results.", "structure": {"cell": {"a": 6.95, "b": 12.032, "c": 8.5, "beta": 106.15}, "sites": [["Cs", "4g", 0, 0.1685, 0], ["Y", "4h", 0, 0.3336, 0.5], ["Np", "2c", 0, 0, 0.5], ["S", "4i", 0.2671, 0, 0.3215], ["S", "8j", 0.2246, 0.1645, 0.6787]], "relaxed_in": "r²SCAN+rVV10", "starting_structure": "a calculated one from the Alexandria database"}, "values": {"filled_shells": {"Cs 5p": {"electrons_per_atom": 6.0, "centre_eV": -8.11, "lower_mark_eV": -8.6, "upper_mark_eV": -7.8}, "Y 4d": {"electrons_per_atom": 1.7, "centre_eV": null, "lower_mark_eV": null, "upper_mark_eV": -1.4}, "Np 6d": {"electrons_per_atom": 2.3, "centre_eV": null, "lower_mark_eV": null, "upper_mark_eV": -1.7}, "Np 5f": {"electrons_per_atom": 3.9, "centre_eV": -0.53, "lower_mark_eV": -1.8, "upper_mark_eV": -0.1}, "S 3p": {"electrons_per_atom": 4.8, "centre_eV": -1.83, "lower_mark_eV": -2.9, "upper_mark_eV": -0.9}}, "shares_within_0.3_eV_of_the_valence_band_top_percent": {"Np 5f": 78, "S 3p": 19, "Y 4d": 2, "the rest": 1}, "shares_within_0.3_eV_of_the_conduction_band_bottom_percent": {"Np 5f": 78, "S 3p": 12, "Y 4d": 7, "the rest": 3}, "shares_of_the_highest_filled_state_percent": {"Np 5f": 73, "S 3p": 24, "Y 4d": 2, "the rest": 1}, "shares_of_the_lowest_empty_state_percent": {"Np 5f": 78, "Y 4d": 12, "S 3p": 7, "the rest": 3}}, "ground_state": {"method": "r²SCAN+rVV10", "program": "our DFT code", "energy_above_hull_meV_per_atom": 0, "magnetic_order": "antiferromagnetic", "kind_of_order_is_decided_in_this_method": false}, "notes_on_the_results": {"notes": ["Part of Y 4d lies far down, among the s bands, which pull its lower mark down to −11.4 eV, and can pull its centre too, which comes out at −3.11 eV, so neither is given as a value.", "Part of Np 6d lies far down, among the s bands, which pull its lower mark down to −11.7 eV, and can pull its centre too, which comes out at −3.98 eV, so neither is given as a value.", "The highest energy at which Cs 5p holds most of the states is −7.76 eV, and the next band begins 4.25 eV above that.", "The remaining notes are on the crystal's structure and ground state.", "The magnetic order is undecided, since the orders that were compared may have ended in different structures or states."]}, "run_times": {"this_property": ["Our DFT code, r²SCAN+rVV10 single point with density of states (22 atoms, 36 k-points, 280-point k-mesh for the density of states, spin-polarised): 7.9 min on 16 vCPUs (Intel Xeon)."]}}